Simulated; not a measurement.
{"formula": "CaPd3Sb2", "space_group": "C2/m", "property": "plasma frequency and Fermi velocity", "method": {"name": "r²SCAN", "program": "The DFT code and BoltzTraP2 26.3.1", "known_error": "In our tests on 28 metals, its plasma frequencies missed the measured ones by 13% in the median and were mostly too high, most of all in the magnets Fe and FeSn, at 1.7 and 2.6 times the measured."}, "notes": ["BoltzTraP2 interpolated the bands from 1775 irreducible k-points. The sums over the Fermi surface are at 300 K, without spin–orbit coupling. The plasma frequency is Drude's, unscreened. All electrons are taken to have one mean free path λ, which isn't calculated. Correlations that make electrons heavier are left out."], "caution": "The crystal's structure or ground state is in some doubt; see the notes after the results.", "values": {"plasma_frequency_eV": 3.83, "rms_fermi_velocity_1e5_m_per_s": 5.29, "resistivity_times_mean_free_path_1e-16_ohm_m2": 18.7, "lowest_plasma_frequency_eV": 2.95, "highest_plasma_frequency_eV": 4.56, "resistivity_times_mean_free_path_along_best_axis_1e-16_ohm_m2": 12.8, "resistivity_times_mean_free_path_along_worst_axis_1e-16_ohm_m2": 29.7}, "structure": {"cell": {"a": 16.342, "b": 4.531, "c": 6.746, "beta": 104.02}, "sites": [["Ca", "4i", 0.1196, 0, 0.1597], ["Pd", "4i", 0.0701, 0, 0.6746], ["Pd", "4i", 0.3061, 0, 0.0924], ["Pd", "4i", 0.3617, 0, 0.5087], ["Sb", "4i", 0.232, 0, 0.6986], ["Sb", "4i", 0.4849, 0, 0.2218]], "relaxed_in": "r²SCAN", "starting_structure": "a calculated one from the Alexandria database"}, "ground_state": {"method": "r²SCAN", "program": "dft", "energy_above_hull_meV_per_atom": 38, "magnetic_order": "none"}, "notes_on_the_results": {"notes": ["The plasma frequency is 4.56 eV along b, 3.80 at 19° from a and 2.95 at 19° from the normal to the ab plane, with a root mean square of 3.83. On their own k-mesh, these sums have 0.41 states per eV and atom at the Fermi level.", "The resistivity times λ is 12.8 × 10⁻¹⁶ Ω m² along b, 20.4 at 15° from a and 29.7 at 15° from the normal to the ab plane, with a harmonic mean of 18.7.", "The remaining notes are on the crystal's structure and ground state.", "The crystal lies 38 meV per atom above another structure of this formula, one from Alexandria in space group C2/m too but with its atoms arranged differently."]}, "run_times": {"this_property": ["r²SCAN single point with band energies, 8 runs (12 atoms, 200 k-points): from 22 s (bands at 264 k-points) to 70 s (bands at 320 k-points) on 16 vCPUs (Intel Xeon), summing to 6.5 min.", "BoltzTraP2, band interpolation and Boltzmann transport, 4 runs (12 atoms, 6 bands): from 3 s (95 irreducible k-points) to 16 s (1,775 irreducible k-points) on 4 vCPUs (AMD EPYC), summing to 28 s.", "Together these used 1.8 vCPU-hours."]}}